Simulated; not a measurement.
{"material": "amorphous Hf₇₅Si₂₅ oxide", "nominal_atomic_percent": {"Hf": 25.0, "O": 66.67, "Si": 8.33}, "how_its_cells_were_made": "The learned potential PET-MAD-S 1.6 cooled 6 melts of about 100 atoms (starting temperature 4300 to 4500 K) at 94 to 98 K/ps, with its pressure corrected to DFT's, to 45% of their starting temperature, and then to 300 K in a few ps. VASP, in r²SCAN+rVV10 without spin, then relaxed each glass's atoms and volume at 0 K. Springs kept the hot anions from pairing. So fast a quench leaves more disorder than a real glass has, and the composition may really crystallise or unmix.", "cell": "Number 6 of 6. One cell's values scatter about the glass's.", "atoms_in_the_cell": {"Hf": 25, "O": 66, "Si": 8}, "structure": {"method": "A learned potential's quench, last relaxed in r²SCAN+rVV10 by our DFT code.", "cubic_cell_side_angstrom": 10.721, "positions_angstrom": {"Hf": [[0.16, 9.22, 1.3], [5.98, 7.19, 7.46], [1.67, 1.29, 6.36], [2.92, 0.1, 3.39], [6.09, 5.09, 4.08], [4.48, 5.93, 1.43], [4.42, 3.67, 6.92], [6.62, 1.66, 5.59], [6.82, 5.51, 10.13], [5.04, 8.39, 4.22], [4.33, 10.19, 6.91], [1.03, 8.8, 8.59], [0.18, 5.38, 6.56], [3.22, 3.35, 3.4], [2.16, 3.26, 9.26], [8.79, 9.89, 7.39], [10.7, 5.88, 9.76], [0.38, 8.74, 4.82], [6.2, 2.21, 2.39], [8.19, 3.92, 7.65], [7.74, 1.76, 10.21], [7.89, 9.7, 3.09], [10.31, 1.63, 1.98], [8.71, 6.26, 1.89], [8.38, 7.05, 5.32]], "O": [[2.36, 1.93, 0.08], [2.51, 3.06, 7.18], [1.02, 4.32, 0.06], [10.66, 9.08, 6.84], [9.35, 10.55, 1.83], [4.72, 1.5, 6.52], [9.69, 1.97, 3.79], [3.62, 8.96, 2.88], [4.21, 1.69, 2.89], [10.59, 5.51, 2.0], [6.67, 3.16, 4.1], [0.14, 6.93, 8.08], [6.4, 6.22, 5.7], [2.77, 7.82, 8.28], [7.62, 3.64, 9.71], [0.22, 3.53, 5.65], [6.56, 7.51, 9.57], [1.65, 9.99, 10.36], [6.32, 1.33, 8.8], [2.1, 5.31, 8.83], [8.9, 1.73, 8.4], [9.25, 9.26, 4.59], [6.71, 5.94, 1.46], [9.99, 1.68, 10.62], [5.75, 9.76, 0.12], [4.36, 5.72, 7.58], [4.22, 3.04, 9.03], [0.33, 7.84, 10.44], [4.91, 5.15, 10.43], [4.84, 6.54, 3.41], [5.68, 1.95, 0.36], [3.66, 10.57, 1.19], [8.04, 5.74, 3.72], [10.43, 1.01, 6.13], [8.88, 5.88, 10.6], [4.23, 4.15, 4.96], [7.05, 8.3, 4.33], [8.85, 5.34, 6.36], [4.24, 7.77, 0.76], [2.08, 6.07, 6.31], [8.92, 8.17, 1.91], [7.41, 0.05, 6.34], [8.03, 2.22, 1.49], [6.92, 0.71, 3.64], [2.39, 1.93, 4.58], [6.36, 3.37, 6.84], [8.45, 2.65, 5.98], [1.13, 3.13, 2.44], [3.92, 0.49, 9.43], [4.62, 8.2, 6.2], [10.31, 10.37, 8.87], [7.02, 5.53, 8.14], [7.88, 9.89, 9.29], [7.89, 8.08, 7.04], [2.42, 10.42, 7.39], [0.8, 8.39, 2.87], [0.91, 1.86, 8.47], [5.95, 9.27, 2.43], [4.44, 10.32, 4.86], [1.12, 0.31, 2.14], [2.62, 5.08, 2.09], [10.17, 4.43, 8.36], [5.03, 4.05, 2.44], [5.57, 9.23, 8.2], [10.44, 6.83, 5.14], [1.7, 10.25, 4.89]], "Si": [[2.82, 6.31, 7.73], [5.0, 1.72, 9.6], [9.88, 2.34, 5.33], [2.79, 0.38, 10.64], [10.29, 1.25, 9.09], [1.12, 4.56, 1.67], [6.47, 9.15, 9.57], [4.68, 9.21, 1.36]]}}, "density": {"method": "The volume that VASP's r²SCAN+rVV10 gave after the learned potential's quench.", "known_error": "It was 4% from the measured density (root mean square) in 45 oxide glasses and dense films.", "g_per_cm3": 7.74}, "thermal_conductivity": {"method": "Calculated by the harmonic theory of Allen and Feldman, in r²SCAN+rVV10 without spin, by our plane-wave PAW DFT code. That relaxed the cell's atoms again at its volume, to 0.003 eV/Å, and found its force constants by perturbation theory, at 500 eV and Γ. They were interpolated to 4×4×4 wavevectors, with the long-ranged forces of the Born charges. A mode's diffusivity sums its couplings to the others by the heat flux, and we gave that sum's delta function a Gaussian's standard deviation of 1.2 meV, which is four spacings of the lower half of the modes. The modes have Bose–Einstein statistics, and the structure is frozen at every temperature. Anharmonicity, the long free paths of sound waves, any electrons' heat and a film's interfaces are left out.", "known_error": "It usually reads low, and it failed its check on films. For about 55 bulk oxide glasses at room temperature, it gave a median 0.8 of the measured value, and 0.65 to 1.1 for eight in ten. About a quarter of those were measured as diffusivities, which we multiplied by our own heat capacities. For 19 oxide and nitride films the median was 0.8 too, but that range was 0.5 to 1.6, and it predicted the changes between one laboratory's films no better than assuming none. In–Zn and In–Ga–Zn oxides read 0.45 to 0.75, and no oxide of Hf or Zr could be checked. Other temperatures are nearly unchecked, and the cold values can be much lower still, as Si₃N₄'s was at 100 K.", "cautions": ["Some of these results are doubtful; see the notes after them."], "at_300_k_w_per_m_k": 0.701, "along_x_y_and_z_at_300_k_w_per_m_k": [0.712, 0.703, 0.689], "by_temperature_w_per_m_k": {"100 K": 0.348, "150 K": 0.477, "200 K": 0.575, "250 K": 0.648, "300 K": 0.701, "400 K": 0.77, "500 K": 0.81, "600 K": 0.835}, "notes_on_the_results": {"cautions": ["In this cell, some interpolated modes away from Γ are imaginary, and are left out."]}}, "dielectric_response": {"method": "Perturbation theory in r²SCAN+rVV10 by our DFT code, on a shifted 2×2×2 mesh, with the ions' part from the harmonic modes at Γ. One soft mode can dominate that part in a cell.", "known_error": "These weren't themselves checked against measurements. In 356 oxide cells both constants were a median 2% above those of a method in VASP, whose static constant erred by about 25% against measured oxides. That one was 1.6 to 1.8 times too high for five of nine films with much La or Zr, and only 0.4 to 0.6 of the four highest measured constants, those of Nb₂O₅, SrTa₂O₆, LaLuO₃ and a bismuth borate.", "electronic_dielectric_constant": 3.82, "static_dielectric_constant": 15.4, "mean_born_charges_e": {"Hf": 4.86, "O": -2.27, "Si": 3.57}}, "run_times": ["r²SCAN+rVV10 relaxation, perturbation theory with a field and Allen–Feldman sums in our DFT code (99 atoms): 687 s on 16 vCPUs (AMD EPYC)."]}